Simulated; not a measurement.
{"formula": "Ag8Te2S", "space_group": "C2/m", "property": "optical response and colour of a metal", "method": {"name": "r²SCAN", "program": "dft", "known_error": "In our tests on 21 metals, its reflectance near 633 nm missed the measured one by 4 percentage points in the median, but by 19 to 28 in copper, TiN and AuAl₂, and in an earlier test by 38 in VN."}, "notes": ["The spectrum is that of independent particles, without local fields or spin–orbit coupling. The free electrons' damping isn't calculated, but taken as 0.1 eV. The transitions between bands are smeared by 0.1 eV, and their lifetimes, which would smooth peaks and dips, are left out.", "A reflectance is a flat surface's at normal incidence, and the colour is that of its mirror reflection in daylight. They and ε are means over polarisations. The film is free-standing and has that mean ε, and the sunlight is AM1.5G. The sphere is far smaller than the wavelength, and a value for a range is a mean over photon energy. The dip is the lowest clear local minimum from 390 to 750 nm, and its place is only rough.", "r²SCAN puts the filled d bands of Ag too high, so any transitions from them begin too low, in a true metal by some tenths of an eV.", "The lowest plasmon is taken as the first energy at which ε₁ rises through zero with an ε₂ under 2, or under 5 if that zero is sharp. The strongest peak of energy loss can lie far higher. Over 8 eV ε₁ often grazes zero, so the plasmon can be many eV wide, and another zero could have counted. Its energy hasn't been tested against measurement."], "values": {"unscreened_plasma_energy_of_free_electrons_eV": 2.65, "least_unscreened_plasma_energy_over_polarisations_eV": 2.23, "polarisation_of_plasmon_and_onset": "in the direction in which the crystal conducts best", "lowest_plasmon_eV": 11.3, "interband_onset_eV": null, "reflectance_percent": {"450 nm": 37, "550 nm": 38, "633 nm": 33, "650 nm": 34}, "permittivity_at_633_nm": {"ε1": 7.2, "ε2": 7.9}, "dip_in_reflectance": {"wavelength_nm": 630, "reflectance_percent": 33}, "interband_ε2": {"0.5 eV": 20, "0.75 eV": 17, "1 eV": 13, "1.25 eV": 9.6, "1.5 eV": 9.1, "2 eV": 7.8, "3 eV": 9.2, "5 eV": 6.6}, "colour_CIELAB": {"L*": 67, "a*": -4, "b*": 0, "C*": 4}, "sunlight_absorbed_by_an_opaque_piece_percent": 61, "daylight_through_a_10_nm_film_percent": 38, "width_of_hyperbolic_range_eV": 0.0, "absorption_of_a_small_sphere_in_water_um2_per_um3": {"400 to 700 nm": 14, "700 to 1350 nm": 8.5}, "mean_interband_ε2_from_800_to_2500_nm": 14}, "structure": {"cell": {"a": 16.725, "b": 4.719, "c": 5.951, "beta": 91.44}, "sites": [["Ag", "4i", 0.1368, 0, 0.7659], ["Ag", "4i", 0.1428, 0, 0.2355], ["Ag", "4i", 0.296, 0, 0.9992], ["Ag", "4i", 0.4977, 0, 0.2539], ["Te", "4i", 0.3513, 0, 0.4995], ["S", "2a", 0, 0, 0]], "relaxed_in": "r²SCAN", "starting_structure": "a calculated one from the Alexandria database"}, "ground_state": {"method": "r²SCAN", "program": "dft", "energy_above_hull_meV_per_atom": 98, "magnetic_order": "none"}, "notes_on_the_results": {"notes": ["The free electrons' plasma energy is 2.65 eV (3.0 along b, 2.6 at 12° from c and 2.2 at 11° from a). The plasmon is given for light polarised in the direction in which the crystal conducts best. That polarisation's ε₁ first rises through zero at 0.73 eV, but with an ε₂ of 12 that is too damped to count as a plasmon. The lowest zero that is sharp, or has little loss, is the plasmon at 11.30 eV.", "Up to 8 eV, the mean ε₂ of the transitions between bands has a local peak of 12 at 2.4 eV. For light polarised in the direction in which the crystal conducts best, the ε₂ of the transitions between bands is already over 1 at 0.3 eV, the lowest energy that is looked at, so no onset is given. A clear window, in which it stays under 1 just above the plasmon, is looked for only where the plasmon lies under 5 eV.", "At 633 nm, depending on the polarisation, the reflectance runs from 32 to 34%, a contrast of 2 points.", "The absorption of a small sphere of it in water has no strong, clear peak between 0.5 and 5 eV, but rises to 65 μm² per μm³ by 5 eV. The sphere's plasmon needs ε₁ near −3.5 and a small ε₂.", "From 4.15 eV to 5.29 eV, ε₁ is negative for one polarisation and positive for another, and that is the widest of several such stretches. But to count as hyperbolic it has to be larger in size than ε₂ in both, and no such range is 0.05 eV wide. Within that stretch it comes nearest at 4.28 eV, where ε is −1.1 + 9.5i perpendicular to the ab plane and 2.4 + 11i along a."]}, "run_times": {"this_property": ["r²SCAN single point with independent-particle optics (11 atoms, 270 k-points, 135-point k-mesh for the optics, 163 bands, k·p interpolation between the k-points): 39 s on 16 vCPUs (Intel Xeon)."]}}